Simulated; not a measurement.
{"formula": "Ca2Pd4CuSb3", "space_group": "P-4m2", "property": "orbital make-up of the electronic states", "method": {"name": "r²SCAN, with Löwdin's projections of the states", "program": "our DFT code", "known_error": "In our tests on 61 crystals, our DFT code and VASP agreed within 0.05 eV on a centre and 1 point on a share nine times in ten, but another choice of orbitals often changes a share by 10 to 60% of itself, and typically moves a centre by 0.1 eV, or by 0.3 for an early metal's d and 0.7 for a metal's p."}, "notes": ["Our DFT code projects the states on free atoms' orbitals, made orthogonal by Löwdin's method, and our own script averages over energy, so counts and shares are approximate.", "A shell's centre is the mean energy of the middle 80% of its filled states, over all its element's atoms, and its marks are the means around their 10% and 90% points. Its count includes its share of the bonds, so a formally empty shell has one too.", "Energies are from the Fermi level, and states are counted down to −12 eV, or −17 for Sb 5s and Sb 5p. A shell may have gaps between its marks, so its centre is a mean and needn't be a level. Weight in a distant band can pull a mark far out, and the centre too.", "Densities of states are of both spins, and are converged to about 5%, except beside narrow peaks and in dips. Those at the Fermi level are averaged over about 0.1 eV, so beside a steep edge they take in its tail.", "The rest of the states lies in shells that aren't named, such as most elements' outer s, or in no orbital, as between the atoms. Most metals' empty p shells aren't projected on, so their neighbours' counts and shares take in part of that weight.", "The empty d shell of Ca is projected on for the shares, and not for the counts.", "The d shell of Ca is wide enough to take in part of the neighbours' states, so its weight at the Fermi level can be too high.", "These states are calculated without spin–orbit coupling, which would split Sb 5p."], "values": {"filled_shells": {"Pd 4d": {"electrons_per_atom": 9.4, "centre_eV": -3.35, "lower_mark_eV": -4.9, "upper_mark_eV": -1.6}, "Cu 3d": {"electrons_per_atom": 9.8, "centre_eV": -2.28, "lower_mark_eV": -3.6, "upper_mark_eV": -1.4}, "Sb 5s": {"electrons_per_atom": 1.6, "centre_eV": -9.95, "lower_mark_eV": -10.8, "upper_mark_eV": -4.4}, "Sb 5p": {"electrons_per_atom": 3.8, "centre_eV": -3.39, "lower_mark_eV": -5.4, "upper_mark_eV": -0.5}}, "states_at_the_fermi_level_per_eV_per_atom": 0.44, "mean_states_per_eV_per_atom_in_ranges_from_the_fermi_level": {"−1.5 to 0 eV": 0.57, "−0.3 to 0 eV": 0.5, "0 to 0.3 eV": 0.37, "0 to 1.5 eV": 0.34}, "shares_at_the_fermi_level_percent": {"Sb 5p": 39, "Pd 4d": 29, "Ca 3d": 15, "Cu 3d": 3, "Sb 5s": 3, "the rest": 12}, "states_at_the_fermi_level_per_eV_per_atom_of_its_element": {"Ca 3d": 0.32, "Pd 4d": 0.32, "Cu 3d": 0.12, "Sb 5s": 0.037, "Sb 5p": 0.57}}, "structure": {"cell": {"a": 4.441, "c": 10.717}, "sites": [["Ca", "2g", 0, 0.5, 0.2539], ["Pd", "1a", 0, 0, 0], ["Pd", "1b", 0.5, 0.5, 0], ["Pd", "2g", 0, 0.5, 0.6237], ["Cu", "1c", 0.5, 0.5, 0.5], ["Sb", "1d", 0, 0, 0.5], ["Sb", "2g", 0, 0.5, 0.8628]], "relaxed_in": "r²SCAN", "starting_structure": "a calculated one from the Alexandria database"}, "ground_state": {"method": "r²SCAN", "program": "our DFT code", "energy_above_hull_meV_per_atom": 51, "magnetic_order": "none"}, "notes_on_the_results": {"notes": ["Within 1.5 eV of the Fermi level the density of states, per eV and atom and averaged over about 0.1 eV, is highest (0.74) at the lower end of that range. Within 1.5 eV of the Fermi level it is lowest (0.29) at +0.65 eV."]}, "run_times": {"this_property": ["Our DFT code, r²SCAN single point with density of states, 2 runs (10 atoms, 256 k-points, 1,350-point k-mesh for the density of states): 37 to 39 s each on 16 vCPUs (AMD EPYC).", "Of these, the runs added for the analysis of the shells (methods run: r²SCAN) used 9.9 vCPU-minutes.", "Of these, the runs added for the analysis of the Fermi level (methods run: r²SCAN) used 10 vCPU-minutes.", "A calculation may also rest on runs that weren't added for it."]}}